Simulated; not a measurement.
{"formula": "BiHfSe", "space_group": "C2/m", "property": "orbital make-up of the electronic states", "method": {"name": "r²SCAN+rVV10, with Löwdin's projections of the states", "program": "our DFT code", "known_error": "In our tests on 61 crystals, our DFT code and VASP agreed within 0.05 eV on a centre and 1 point on a share nine times in ten, but another choice of orbitals often changes a share by 10 to 60% of itself, and typically moves a centre by 0.1 eV, or by 0.3 for an early metal's d and 0.7 for a metal's p."}, "notes": ["Our DFT code projects the states on free atoms' orbitals, made orthogonal by Löwdin's method, and our own script averages over energy, so counts and shares are approximate.", "A shell's centre is the mean energy of the middle 80% of its filled states, over all its element's atoms, and its marks are the means around their 10% and 90% points. Its count includes its share of the bonds, so a formally empty shell has one too.", "Energies are from the Fermi level, and states are counted down to −17 eV. A shell may have gaps between its marks, so its centre is a mean and needn't be a level. Weight in a distant band can pull a mark far out, and the centre too.", "Densities of states are of both spins, and are converged to about 5%, except beside narrow peaks and in dips. Those at the Fermi level are averaged over about 0.1 eV, so beside a steep edge they take in its tail.", "The rest of the states lies in shells that aren't named, such as most elements' outer s, or in no orbital, as between the atoms. Most metals' empty p shells aren't projected on, so their neighbours' counts and shares take in part of that weight.", "These states are calculated without spin–orbit coupling, which would split Bi 6p, Hf 5d and Se 4p."], "values": {"filled_shells": {"Bi 6s": {"electrons_per_atom": 1.8, "centre_eV": -11.0, "lower_mark_eV": -12.3, "upper_mark_eV": -6.4}, "Bi 6p": {"electrons_per_atom": 3.3, "centre_eV": -2.78, "lower_mark_eV": -6.1, "upper_mark_eV": -0.9}, "Hf 5d": {"electrons_per_atom": 2.9, "centre_eV": null, "lower_mark_eV": null, "upper_mark_eV": -0.8}, "Se 4p": {"electrons_per_atom": 4.4, "centre_eV": -3.81, "lower_mark_eV": -5.3, "upper_mark_eV": -2.0}}, "states_at_the_fermi_level_per_eV_per_atom": 0.26, "mean_states_per_eV_per_atom_in_ranges_from_the_fermi_level": {"−1.5 to 0 eV": 0.38, "−0.3 to 0 eV": 0.24, "0 to 0.3 eV": 0.26, "0 to 1.5 eV": 0.55}, "shares_at_the_fermi_level_percent": {"Hf 5d": 50, "Bi 6p": 34, "Se 4p": 9, "Bi 6s": 3, "the rest": 5}, "states_at_the_fermi_level_per_eV_per_atom_of_its_element": {"Bi 6s": 0.021, "Bi 6p": 0.26, "Hf 5d": 0.39, "Se 4p": 0.067}}, "structure": {"cell": {"a": 14.081, "b": 3.565, "c": 6.533, "beta": 108.86}, "sites": [["Bi", "4i", 0.0129, 0, 0.2579], ["Hf", "4i", 0.353, 0, 0.9367], ["Se", "4i", 0.2838, 0, 0.2672]], "relaxed_in": "r²SCAN+rVV10", "starting_structure": "a calculated one from the Alexandria database"}, "ground_state": {"method": "r²SCAN+rVV10", "program": "our DFT code", "energy_above_hull_meV_per_atom": 82, "magnetic_order": "none"}, "notes_on_the_results": {"notes": ["Part of Hf 5d lies far down, among the s bands, which pull its lower mark down to −9.4 eV, and can pull its centre too, which comes out at −3.20 eV, so neither is given as a value.", "Within 1.5 eV of the Fermi level the density of states, per eV and atom and averaged over about 0.1 eV, is highest (0.88) at +0.80 eV. Within 1.5 eV of the Fermi level it is lowest (0.24) at −0.15 eV.", "The remaining notes are on the crystal's structure and ground state.", "Spin–orbit coupling takes the ground state's density of states at the Fermi level from 0.26 to 0.32 per eV per atom."]}, "run_times": {"this_property": ["Our DFT code, r²SCAN+rVV10 single point with density of states (6 atoms, 600 k-points, 3,971-point k-mesh for the density of states): 88 s on 16 vCPUs (Intel Xeon)."]}}